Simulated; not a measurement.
{"formula": "BaFe2(PO4)2", "space_group": "P1", "property": "core-level binding energy in X-ray photoemission", "of": {"line": "Ba 3d5/2"}, "method": {"name": "r²SCAN+U (U = 2.5 eV on Fe) without the valence electrons' spin–orbit coupling, with a core electron taken out of one atom in a supercell of 52 atoms, and the valence electrons relaxed (ΔSCF)", "program": "dft", "known_error": "We have set no line with a U against a measurement. Without one, r²SCAN's own energies in crystals with a gap were usually too high, by up to 1.3 eV for a 1s line and 3.8 for others."}, "notes": ["The spins were started in the crystal's antiferromagnetic order.", "Counted from the valence band's top, an energy tells as much of that top as of the atom's charge, and a spectrum that is counted from the Fermi level would lie higher.", "The energies are the calculation's own, with no measured line to set their scale. In the supercell, the DFT code's search for a lower state of the electrons was off. Satellites, vibrations and surfaces are left out.", "The remaining notes are on the crystal's structure and ground state.", "In our tests on oxides, the gap in r²SCAN with a U missed measured ones by 0.5 eV on average, and was about as often too wide as too narrow.", "r²SCAN+U can choose the wrong magnetic order, or give one to a crystal that really has none.", "With a U, an order of the d orbitals can distort a crystal far more than it really does."], "values": {"binding_energy_from_the_valence_band_top_eV": 778.66, "counted_from": "the valence band's top"}, "structure": {"cell": {"a": 4.882, "b": 4.887, "c": 8.27, "alpha": 73.25, "beta": 73.7, "gamma": 60.16}, "sites": [["Ba", "1a", 0, 0, 0], ["Fe", "1a", 0.1728, 0.1665, 0.4898], ["Fe", "1a", 0.8265, 0.8405, 0.5106], ["P", "1a", 0.4232, 0.4301, 0.7279], ["P", "1a", 0.5822, 0.5792, 0.2728], ["O", "1a", 0.1552, 0.4438, 0.6528], ["O", "1a", 0.2579, 0.853, 0.3394], ["O", "1a", 0.3497, 0.3614, 0.9215], ["O", "1a", 0.4347, 0.7567, 0.6679], ["O", "1a", 0.5769, 0.2495, 0.3419], ["O", "1a", 0.6369, 0.6411, 0.0791], ["O", "1a", 0.7536, 0.1609, 0.665], ["O", "1a", 0.8579, 0.5733, 0.3352]], "relaxed_in": "r²SCAN+U (U = 2.5 eV on Fe)", "starting_structure": "a calculated one from the Materials Project"}, "ground_state": {"method": "r²SCAN+U", "program": "dft", "energy_above_hull_meV_per_atom": 0, "magnetic_order": "antiferromagnetic"}, "notes_on_the_results": {"notes": ["The same calculation in plain r²SCAN gives 779.60 eV.", "The hole leaves the supercell charged. The DFT code adds 0.70 eV for its periodic images, with the electrons' permittivity of 3.3 to 3.6 that it gives in PBEsol+U.", "The remaining notes are on the crystal's structure and ground state.", "The crystal's relaxation began in space group R-3 with 13 atoms in the primitive cell, and didn't keep that symmetry."]}, "run_times": {"this_property": ["r²SCAN+U single point (26 atoms, 16 k-points, spin-polarised): 32 s on 4 vCPUs (AMD EPYC).", "PBEsol+U DFPT permittivity and Born charges with their ground state (26 atoms, 36 k-points, 96-point k-mesh for the field's response in a reduced basis, spin-polarised): 5.3 min on 16 vCPUs (AMD EPYC).", "pydefect, image-charge correction: 2 s on 4 vCPUs (AMD EPYC).", "r²SCAN+U ΔSCF core-level binding energy from a ground state and a core-hole run (52 atoms, 8 k-points, spin-polarised): 4.0 min on 16 vCPUs (AMD EPYC).", "r²SCAN single point (26 atoms, 16 k-points, spin-polarised): 95 s on 4 vCPUs (AMD EPYC).", "r²SCAN ΔSCF core-level binding energy from a ground state and a core-hole run (52 atoms, 8 k-points, spin-polarised): 3.9 min on 16 vCPUs (AMD EPYC).", "Together these used 3.7 vCPU-hours."]}}